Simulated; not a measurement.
{"formula": "Ba6PtRu2O12Cl2", "space_group": "P-3m1", "property": "magnetic ground state among collinear orders", "method": {"name": "r²SCAN", "program": "dft", "known_error": "On insulators without a U in our tests, it told rightly whether a magnet has a net moment or is an antiferromagnet in 124 of 135, missed measured ordered moments by 0.4 μB on average, and gave an order to 9 of 22 that really have none. Its competing phases and elements may have used one too. Put on one zero, their energies agreed within 0.13 meV per atom in nine of ten, but about one magnetic run in fifty ended in another state."}, "notes": ["The moments are spins alone, and a site's is that within a sphere whose radius is about 0.4 of its atom's shortest bond. That holds only a third to three quarters of a 4d or 5d ion's spin.", "A label such as O1 counts that element's sites, in the structure's order.", "The values with spin–orbit coupling rest on a further run, with no atom moved and the spins started along c. All the others leave it out.", "The magnetic orders were compared without spin–orbit coupling, which is strong on Ru, and can change which is lowest."], "caution": "Some of these results are doubtful; see the notes after them.", "structure": {"cell": {"a": 5.825, "c": 15.143}, "sites": [["Ba", "2d", "1/3", "2/3", 0.081], ["Ba", "2d", "1/3", "2/3", 0.3644], ["Ba", "2d", "1/3", "2/3", 0.7863], ["Pt", "1a", 0, 0, 0], ["Ru", "2c", 0, 0, 0.1816], ["O", "6i", 0.1517, 0.8483, 0.9133], ["O", "6i", 0.1609, 0.8391, 0.2424], ["Cl", "2d", "1/3", "2/3", 0.5775]], "relaxed_in": "r²SCAN", "starting_structure": "a measured one from the Crystallography Open Database"}, "values": {"magnetic_order": "antiferromagnetic", "kind_of_order_is_decided_in_this_method": true, "net_moment_μB_per_formula_unit": 0.0, "site_moments_μB": {"Pt": [0.05, -0.05], "Ru": [1.42, -1.42], "O1": [0.04, -0.04], "O2": [0.21, -0.21]}, "with_spin_orbit": {"sizes_of_spin_moments_μB": {"Ru": 1.41, "O": {"from": 0.03, "to": 0.21}}}, "without_it_on_the_same_k_points": {"sizes_of_spin_moments_μB": {"Ru": 1.42, "O": {"from": 0.03, "to": 0.21}}}, "list_of_orders": [{"order": "the ground state's order (spins opposed in none of the Ru–Ru pairs at 5.50 Å, 2/3 at 5.83 Å and all at 9.64 Å)", "energy_meV_per_magnetic_atom": -9.4}, {"order": "spins opposed in none of the Ru–Ru pairs at 5.50 Å, 2/3 at 5.83 Å and none at 9.64 Å", "energy_meV_per_magnetic_atom": -9.4}, {"order": "spins opposed in all of the Ru–Ru pairs at 5.50 Å, 2/3 at 5.83 Å and none at 9.64 Å", "energy_meV_per_magnetic_atom": -7.7}, {"order": "spins opposed in all of the Ru–Ru pairs at 5.50 Å, 2/3 at 5.83 Å and all at 9.64 Å", "energy_meV_per_magnetic_atom": -7.6}, {"order": "parallel spins", "energy_meV_per_magnetic_atom": 0}]}, "ground_state": {"method": "r²SCAN", "program": "dft", "energy_above_hull_meV_per_atom": 1}, "notes_on_the_results": {"notes": ["By their coarse meshes of k-points, the list's energies can be several meV off.", "Spins are parallel out to 5.50 Å, and opposed in 2/3 of the Ru–Ru pairs at 5.83 Å and in 2/3 at 8.01 Å. The spins form (011) layers 1.7 to 3.0 Å apart, two up and two down.", "This is the lowest state found from nine collinear starts. The list's distances and energies, per Ru, are from rougher runs with fewer k-points, on the structure relaxed from parallel spins. With the full k-points, and relaxed only where that promised a gain, this state lies 9.3 meV per Ru below parallel spins. Relaxing this order promised next to no gain, so its structure is the one to which the parallel start relaxed. The list leaves out further states, from 0.0 up.", "By our own fit to the orders' energies, the couplings compete. So a non-collinear order, which this search leaves out, is likely to be lower.", "Without a U, the gap in r²SCAN of a compound with moments on an open d shell can be several times too narrow."]}}